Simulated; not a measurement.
{"formula": "BaGa4Se7", "space_group": "Pc", "property": "surface energy and band edges", "of": {"face": "(1 0 -1)", "terminations": ["Se, with GaSe (out of Ga2Se3) at 0.32 Å and Se at 1.80 Å beneath it as cut", "GaSe2 (out of Ga2Se3), with BaGaSe2 at 2.02 Å, Ga at 2.15 Å, Se at 2.41 Å and Ga2Se3 at 3.85 Å beneath it as cut"]}, "method": {"name": "r²SCAN+rVV10 on a slab", "program": "dft"}, "notes": ["The cut isn't flat, but goes round some atoms.", "The slab's two sides differ, so its energy and stress are their means, and any pair of numbers is in the order of the terminations.", "The slab is bare and stoichiometric. A learned potential (PET-OMat) chose its cut.", "The remaining notes are on the crystal's structure and ground state.", "The gap in r²SCAN+rVV10 is typically 20 to 30% too narrow, by our tests."], "caution": "Some of these results are doubtful; see the notes after them.", "structure": {"cell": {"a": 7.648, "b": 6.523, "c": 14.711, "beta": 121.09}, "sites": [["Ba", "2a", 0, 0.1457, 0], ["Ga", "2a", 0.0737, 0.3431, 0.3194], ["Ga", "2a", 0.3287, 0.1359, 0.8219], ["Ga", "2a", 0.558, 0.3351, 0.3059], ["Ga", "2a", 0.5669, 0.4896, 0.0471], ["Se", "2a", 0.2387, 0.3928, 0.5048], ["Se", "2a", 0.2366, 0.481, 0.7373], ["Se", "2a", 0.4673, 0.0097, 0.2231], ["Se", "2a", 0.5622, 0.1339, 0.0082], ["Se", "2a", 0.7492, 0.4696, 0.7429], ["Se", "2a", 0.7826, 0.3514, 0.4929], ["Se", "2a", 0.9968, 0.0041, 0.7672]], "relaxed_in": "r²SCAN+rVV10", "starting_structure": "a measured one from the Crystallography Open Database", "slab": {"atoms": 72, "thickness_A": 22.9, "surface_cell": {"a": 6.52, "b": 12.6, "gamma": 90.0}}}, "values": {"mean_surface_energy_J_per_m2": null, "ionisation_energy_eV": null, "electron_affinity_eV": null}, "ground_state": {"method": "r²SCAN+rVV10", "program": "dft", "energy_above_hull_meV_per_atom": 2, "magnetic_order": "none"}, "notes_on_the_results": {"notes": ["As cut, the slab has an electric field inside, from a polar cut or from charge that passes between its sides, and it wasn't relaxed. Another termination of this face needn't have one. Such a field tilts a slab's levels, and makes its energy depend on its thickness. So its figures are unreliable, and none is given as a value.", "The cut breaks 6.1 Ba–Se (3.41 to 3.65 Å) and 2.4 Ga–Se (2.45 to 2.46 Å) bonds per nm², besides 3.7 Ba–Se (3.94 to 4.24 Å) contacts, for the two new faces together."], "on_the_method": {"known_error": "None applies, since it gives no value."}}, "run_times": {"this_property": ["The learned potential PET-OMat, first guess at the structure, which DFT may not use (24 atoms): 14 s on 4 vCPUs (AMD EPYC).", "The learned potential PET-OMat, screening and relaxations of candidate slabs, 7 runs: from 1.7 min (at most 128 atoms, 1 face) to 10 min (at most 128 atoms, 12 faces) on 16 vCPUs, summing to 29 min.", "r²SCAN+rVV10 single point, 37 runs: from 11 s (48 atoms, 2 k-points, cell with vacuum) to 13 min (120 atoms, 24 k-points, cell with vacuum) on 16 vCPUs (AMD EPYC), summing to 98 min.", "r²SCAN+rVV10 relaxation in a fixed cell, 7 runs (cell with vacuum): from 70 s (48 atoms, 6 k-points, 7 steps) to 5.7 min (72 atoms, 15 k-points, 6 steps) on 16 vCPUs (AMD EPYC), summing to 17 min.", "r²SCAN+rVV10 single point with band energies, 3 runs (72 atoms, bands at 17 k-points, cell with vacuum): from 3.5 min (6 k-points) to 7.3 min (32 k-points) on 16 vCPUs (AMD EPYC), summing to 15 min.", "r²SCAN+rVV10 single point with band energies (24 atoms, 18 k-points, bands at 1 k-point): 23 s on 4 vCPUs (AMD EPYC).", "HSE06 single point with band energies (24 atoms, 18 k-points, bands at 3 k-points): 47 s on 32 vCPUs (AMD EPYC).", "HSE06 single point, 3 runs (48 atoms, cell with vacuum): from 88 s (2 k-points) to 9.3 min (6 k-points) on 16 vCPUs (AMD EPYC), summing to 12 min.", "Together these used 46 vCPU-hours.", "These runs were for 10 cuts of its faces together."]}}